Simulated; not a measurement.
{"formula": "SrMgZn2", "space_group": "P6_3/mmc", "property": "optical response and colour of a metal", "method": {"name": "r²SCAN", "program": "dft", "known_error": "In our tests on 21 metals, its reflectance near 633 nm missed the measured one by 4 percentage points in the median, but by 19 to 28 in copper, TiN and AuAl₂, and in an earlier test by 38 in VN."}, "notes": ["The spectrum is that of independent particles, without local fields or spin–orbit coupling. The free electrons' damping isn't calculated, but taken as 0.1 eV. The transitions between bands are smeared by 0.1 eV, and their lifetimes, which would smooth peaks and dips, are left out.", "A reflectance is a flat surface's at normal incidence, and the colour is that of its mirror reflection in daylight. They and ε are means over polarisations. The film is free-standing and has that mean ε, and the sunlight is AM1.5G. The sphere is far smaller than the wavelength, and a value for a range is a mean over photon energy. The dip is the lowest clear local minimum from 390 to 750 nm, and its place is only rough.", "The lowest plasmon is taken as the first energy at which ε₁ rises through zero with an ε₂ under 2, or under 5 if that zero is sharp. The strongest peak of energy loss can lie far higher. Over 8 eV ε₁ often grazes zero, so the plasmon can be many eV wide, and another zero could have counted. Its energy hasn't been tested against measurement."], "structure": {"cell": {"a": 4.593, "c": 11.071}, "sites": [["Sr", "2c", "1/3", "2/3", 0.25], ["Mg", "2a", 0, 0, 0], ["Zn", "4f", "1/3", "2/3", 0.5451]], "relaxed_in": "r²SCAN", "starting_structure": "a calculated one from the Alexandria database"}, "values": {"unscreened_plasma_energy_of_free_electrons_eV": 4.89, "least_unscreened_plasma_energy_over_polarisations_eV": 3.89, "polarisation_of_plasmon_and_onset": "across c", "lowest_plasmon_eV": 9.82, "interband_onset_eV": null, "reflectance_percent": {"450 nm": 55, "550 nm": 56, "633 nm": 62, "650 nm": 62}, "permittivity_at_633_nm": {"ε1": -8.7, "ε2": 9.3}, "dip_in_reflectance": {"wavelength_nm": 520, "reflectance_percent": 47}, "interband_ε2": {"0.5 eV": 77, "0.75 eV": 39, "1 eV": 22, "1.25 eV": 17, "1.5 eV": 14, "2 eV": 8.6, "3 eV": 6.5, "5 eV": 3.5}, "plasmonic_quality_−ε1/ε2_at_633_nm": 0.94, "colour_CIELAB": {"L*": 79, "a*": 8, "b*": 1, "C*": 8}, "sunlight_absorbed_by_an_opaque_piece_percent": 34, "daylight_through_a_10_nm_film_percent": 43, "width_of_hyperbolic_range_eV": 0.0, "absorption_of_a_small_sphere_in_water_um2_per_um3": {"400 to 700 nm": 23, "700 to 1350 nm": 7.7}, "mean_interband_ε2_from_800_to_2500_nm": 30}, "ground_state": {"method": "r²SCAN", "program": "dft", "energy_above_hull_meV_per_atom": 30, "magnetic_order": "none"}, "notes_on_the_results": {"notes": ["The free electrons' plasma energy is 4.89 eV (5.3 across c and 3.9 along c). The plasmon is given for light polarised across c, where the crystal conducts best. With the transitions between bands, the lowest plasmon lies at 9.82 eV, where that polarisation's ε₁ rises through zero and ε₂, with the free electrons' part, is 0.41.", "Up to 8 eV, the mean ε₂ of the transitions between bands has a local peak of 11 at 2.6 eV. For light polarised across c, the ε₂ of the transitions between bands is already over 1 at 0.3 eV, the lowest energy that is looked at, so no onset is given. A clear window, in which it stays under 1 just above the plasmon, is looked for only where the plasmon lies under 5 eV.", "At 633 nm, by axis, ε is −14 + 9.8i across c and 1.1 + 8.3i along c. Depending on the polarisation, it reflects 75% across c and 37% along c, a contrast of 39 points by the unrounded values.", "Between 0.5 and 5 eV, a small sphere of it in water absorbs with its most prominent peak at 2.33 eV, where its cross-section for each volume is 28 μm² per μm³ and ε is −5.4 + 7.8i for the polarisation that absorbs most. By 5 eV that cross-section has risen further, to 151. The sphere's plasmon needs ε₁ near −3.5 and a small ε₂.", "From 1.74 eV to 3.78 eV, ε₁ is negative for one polarisation and positive for another. But to count as hyperbolic it has to be larger in size than ε₂ in both, and no such range is 0.05 eV wide. Within that stretch it comes nearest at 3.20 eV, where ε is −6.8 + 5.3i across c and 2.8 + 7.2i along c.", "The remaining notes are on the crystal's structure and ground state.", "Another structure of this formula, one from Alexandria in space group Pnma, lies 15 meV per atom below the crystal."]}, "run_times": {"this_property": ["r²SCAN single point with independent-particle optics (8 atoms, 400 k-points, 113 bands, k·p interpolation between the k-points): 2.4 min on 4 vCPUs (Intel Xeon)."]}}